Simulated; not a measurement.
{"formula": "Zn5Al3", "space_group": "R-3m", "property": "plasma frequency and Fermi velocity", "method": {"name": "r²SCAN", "program": "The DFT code and BoltzTraP2 26.3.1", "known_error": "In our tests on 28 metals, its plasma frequencies missed the measured ones by 13% in the median and were mostly too high, most of all in the magnets Fe and FeSn, at 1.7 and 2.6 times the measured."}, "notes": ["BoltzTraP2 interpolated the bands from 1313 irreducible k-points. The sums over the Fermi surface are at 300 K, without spin–orbit coupling. The plasma frequency is Drude's, unscreened. All electrons are taken to have one mean free path λ, which isn't calculated. Correlations that make electrons heavier are left out."], "values": {"plasma_frequency_eV": 10.27, "rms_fermi_velocity_1e5_m_per_s": 15.0, "resistivity_times_mean_free_path_1e-16_ohm_m2": 7.18, "lowest_plasma_frequency_eV": 9.36, "highest_plasma_frequency_eV": 10.7, "resistivity_times_mean_free_path_along_best_axis_1e-16_ohm_m2": 6.71, "resistivity_times_mean_free_path_along_worst_axis_1e-16_ohm_m2": 8.36}, "structure": {"cell": {"a": 5.682, "c": 12.982}, "sites": [["Zn", "3a", 0, 0, 0], ["Zn", "3b", 0, 0, 0.5], ["Zn", "9d", 0.5, 0, 0.5], ["Al", "9e", 0.5, 0, 0]], "relaxed_in": "r²SCAN", "starting_structure": "a calculated one from the Alexandria database"}, "ground_state": {"method": "r²SCAN", "program": "dft", "energy_above_hull_meV_per_atom": 33, "magnetic_order": "none"}, "notes_on_the_results": {"notes": ["The plasma frequency is 10.70 eV in the ab plane and 9.36 along c, with a root mean square of 10.27. On their own k-mesh, these sums have 0.27 states per eV and atom at the Fermi level.", "The resistivity times λ is 6.71 × 10⁻¹⁶ Ω m² in the ab plane and 8.36 along c, with a harmonic mean of 7.18."]}, "run_times": {"this_property": ["r²SCAN single point with band energies, 2 runs (8 atoms, 7×7×7 k-mesh): 10 s (bands at 77 k-points) and 16 s (bands at 189 k-points) on 4 vCPUs (Intel Xeon).", "r²SCAN single point with band energies, 5 runs (8 atoms, 7×7×7 k-mesh): from 4 s to 12 s (both of those: bands at 320 k-points) on 16 vCPUs, summing to 44 s.", "BoltzTraP2, band interpolation and Boltzmann transport, 4 runs (8 atoms, 7 bands): from 11 s (489 irreducible k-points) to 20 s (1,313 irreducible k-points) on 4 vCPUs (AMD EPYC), summing to 57 s.", "Together these used 17 vCPU-minutes."]}}